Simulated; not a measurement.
{"formula": "NaLaCu2F8", "space_group": "I422", "property": "electric field gradients and quadrupole couplings", "method": {"name": "r²SCAN+U (U = 3 eV on Cu)", "program": "dft", "known_error": "In our tests on 74 crystals, none a known magnet or with a U, 83 quadrupole couplings lay typically 10% from the measured ones, but small ones can be far off, and in four salts with nearly degenerate d orbitals Fe's Mössbauer splittings were mostly 1.6 to 3 times too large."}, "notes": ["The gradients are for atoms at rest. Vzz is the tensor's principal value of largest size. A coupling is the size of eQVzz/h, for the isotope's tabulated quadrupole moment Q (Stone, IAEA, INDC(NDS)-0833, 2021).", "The gradients are those of the magnetic state, whose order, uneven filling of the orbitals or slight distortion can give a site a gradient or an asymmetry that the structure's symmetry forbids. Where it makes a site's atoms differ, the largest is given. An NQR line leaves out the hyperfine field of that order, which would split it.", "The remaining notes are on the crystal's structure and ground state.", "In our tests on five chlorides and bromides, the gap in r²SCAN with a U was up to 1.5 eV too narrow. We have tested no fluoride, whose gap may be several eV too narrow.", "r²SCAN+U can choose the wrong magnetic order, or give one to a crystal that really has none."], "caution": "The crystal's structure or ground state is in some doubt; see the notes after the results.", "values": {"sites": {"Na": {"Vzz_1e21_V_per_m2": 0.114, "asymmetry": 0.0, "isotope": "23Na", "quadrupole_coupling_size_MHz": 0.288, "highest_NQR_line_MHz": 0.144}, "La": {"Vzz_1e21_V_per_m2": 7.02, "asymmetry": 0.0, "isotope": "139La", "quadrupole_coupling_size_MHz": 35.0, "highest_NQR_line_MHz": 7.5}, "Cu": {"Vzz_1e21_V_per_m2": -16.0, "asymmetry": 0.04, "Vzz_axis": "at right angles to c", "isotope": "63Cu", "quadrupole_coupling_size_MHz": 85.3, "highest_NQR_line_MHz": 42.7}, "F": {"Vzz_1e21_V_per_m2": 8.05, "asymmetry": 0.29}}}, "structure": {"cell": {"a": 5.492, "c": 10.569}, "sites": [["Na", "2a", 0, 0, 0], ["La", "2b", 0, 0, 0.5], ["Cu", "4d", 0, 0.5, 0.25], ["F", "16k", 0.175, 0.3235, 0.6255]], "relaxed_in": "r²SCAN+U (U = 3 eV on Cu)", "starting_structure": "a guess, made by putting other elements into another crystal's structure, and relaxing or resizing it with learned potentials"}, "ground_state": {"method": "r²SCAN+U", "program": "dft", "energy_above_hull_meV_per_atom": 17, "magnetic_order": "antiferromagnetic"}, "notes_on_the_results": {"notes": ["Among the atoms of Cu, Vzz lies along 2 different directions.", "By Löwdin's projections, Cu's d orbitals hold 9.16 electrons, and dxy + dx²−y² − (dxz + dyz)/2 − dz² is −0.75, with z along the axis of Vzz. These counts move charge from anions to cations, so they compare only between sites with like neighbours, and to about 0.03 electron. A positive imbalance makes Vzz more positive, but uneven p orbitals, which aren't counted, often outweigh it.", "The remaining notes are on the crystal's structure and ground state.", "The electrons with a U may settle in several states, and this is the lowest that a search found in this cell."]}, "run_times": {"this_property": ["r²SCAN+U single point with electric field gradients (24 atoms, 128 k-points, spin-polarised): 60 s on 16 vCPUs (Intel Xeon).", "r²SCAN+U single point (24 atoms, 128 k-points, spin-polarised): 55 s on 16 vCPUs (AMD EPYC).", "Together these used 31 vCPU-minutes."]}}